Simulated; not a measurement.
{"formula": "Ti3SnH", "space_group": "Pm-3m", "property": "phonon-limited electrical resistivity", "method": {"name": "An attempt at harmonic phonons and their coupling to the electrons by linear response in r²SCAN, without spin–orbit coupling, and then at the Boltzmann equation, whose result our own script scales to the converged plasma energy", "program": "dft", "known_error": "In our tests it gave 0.35 to 1.6 times the measured resistivities of 37 compounds, and typically 0.85 times."}, "caution": "Some of these results are doubtful; see the notes after them.", "structure": {"cell": {"a": 4.167}, "sites": [["Ti", "3c", 0, 0.5, 0.5], ["Sn", "1a", 0, 0, 0], ["H", "1b", 0.5, 0.5, 0.5]], "relaxed_in": "r²SCAN", "starting_structure": "a calculated one from the Materials Project"}, "values": {"resistivity_300K_microohm_cm": null}, "ground_state": {"method": "r²SCAN", "program": "dft", "energy_above_hull_meV_per_atom": 0, "magnetic_order": "antiferromagnetic", "kind_of_order_is_decided_in_this_method": false}, "notes_on_the_results": {"notes": ["No value is given. The ground state has moments, which a run in PBEsol didn't keep, and this calculation is of the crystal without them.", "The run's numbers follow all the same. They may be far off.", "The DFT code relaxed the crystal again in r²SCAN, where its volume is 0.4% smaller. Linear response gave its harmonic phonons and their coupling to the electrons, on a mesh that stands for a supercell 12 Å wide. The electrons' smearing of 0.4 eV, with which the phonons were calculated, can hide a weak charge-density wave. For the sums over the Fermi surface, the phonons and their coupling were interpolated onto a much denser mesh.", "By the Boltzmann equation, phonons give a perfect crystal 149 μΩ cm at 300 K.", "Carriers, in r²SCAN: a plasma energy of 2.79 eV, 1.26 states per eV per atom at the Fermi level, and a root mean square speed of 0.18 × 10⁶ m/s. The density of states is averaged over much less than 0.1 eV, and a mean over that range differs from it.", "Scattering: λ = 1.17, and λ_tr = 1.21 with each collision counted by how much it turns the current. Half of λ_tr comes from phonons under 16.9 meV. The lifetime, by Drude's formula, is 4.22 fs.", "In μΩ cm, the resistivity is 1207 λ_tr over the square of the plasma energy in eV, times 0.95 for how fully 300 K excites the phonons, and times 0.83 for the rest: the current favours the states that scatter least, and the bands change within kT of the Fermi level. With only the temperature and the phonons' excitation changed, as in Ziman's formula, it rises by 0.364% per K at 300 K, and falls to 23.4 μΩ cm at 77 K, where that formula errs high. Half of the resistivity at 77 K comes from phonons under 11.2 meV.", "The mean free path, weighted by the current, is 1.29 nm. That is so short that a real crystal's resistivity would begin to saturate, below this value. A square wire 8 nm wide along an edge of the cubic cell would have 164 μΩ cm, if its walls scatter every electron diffusely. Wires in other directions may differ: in our two tests on cubic metals, they gave up to 7% more in NiAl, and about twice as much in ReO₃.", "By Drude's formula, the resistivity is scaled from the plasma energy on the Fermi surface's mesh to the converged one. The mean free path isn't scaled, and its change with the mesh isn't given. With an eighth of the points on the mesh for the Fermi surface, the resistivity comes out within 1%, and the wire's differs by 1%. The density of states on the mesh for the Fermi surface is 5% above the converged one, so λ is probably about as much too high. The figure that is given for the states at the Fermi level is the converged one, and not the mesh's. The phonons' own mesh wasn't refined. The phonons were calculated directly at none of the wavevectors that would double the primitive cell, so an instability there could be missed.", "The Fermi level lies on a narrow peak, where the density of states is 26% above its mean over about 0.2 eV either way. The smeared phonons don't feel that peak, and scattering would wash it out, so λ may be too high. Spin fluctuations are left out, and if they are strong here they would add to the resistivity.", "The remaining notes are on the crystal's structure and ground state.", "The magnetic order is undecided, since the lowest states are too close to rank with confidence. DFT often gives a metal weak moments that the real one lacks, so this one's may not be real.", "In its magnetic order, a distortion strains the crystal by up to 0.4%, which is averaged out in the structure that is given."]}, "run_times": {"this_property": ["r²SCAN single point, 2 runs (5 atoms): 5 s (128 k-points) and 8 s (1,372 k-points) on 4 vCPUs (Intel Xeon).", "r²SCAN relaxation (5 atoms, 500 k-points, 4 steps): 8 s on 4 vCPUs (Intel Xeon).", "r²SCAN DFPT electron–phonon coupling with its ground state, Boltzmann resistivity and Eliashberg equations (5 atoms, 9×9×9 k-mesh, 3×3×3 q-mesh, 24×24×24 fine k- and q-mesh): 2.4 min on 16 vCPUs (AMD EPYC).", "Together these used 40 vCPU-minutes."]}}